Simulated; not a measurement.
{"formula": "Ti2Co3Ir3", "space_group": "Pmmm", "property": "electric field gradients and quadrupole couplings", "method": {"name": "r²SCAN", "program": "dft", "known_error": "These runs use the DFT code's usual PAW data, as the ground state did."}, "notes": ["The gradients are for atoms at rest. Vzz is the tensor's principal value of largest size. A coupling is the size of eQVzz/h, for the isotope's tabulated quadrupole moment Q (Stone, IAEA, INDC(NDS)-0833, 2021). A site's number counts its element's sites in the structure's order.", "Spin–orbit coupling is left out, which can move the gradients at and beside Ir. In our tests it moved some heavy elements' by next to nothing, and Bi's in Bi₂Se₃ by over half.", "The gradients are those of the magnetic state, whose order, uneven filling of the orbitals or slight distortion can give a site a gradient or an asymmetry that the structure's symmetry forbids. Where it makes a site's atoms differ, the largest is given. An NQR line leaves out the hyperfine field of that order, which would split it.", "The remaining notes are on the crystal's structure and ground state.", "r²SCAN puts the magnetic metals Cr, Fe and Co too low in energy beside many of their compounds, so one that has been made can seem unstable, most of all where that element is among its competing phases.", "r²SCAN can give a metal moments that are too large, or that the real one lacks, and can choose the wrong order."], "caution": "Some of these results are doubtful; see the notes after them.", "structure": {"cell": {"a": 3.728, "b": 3.839, "c": 7.375}, "sites": [["Ti", "2q", 0, 0, 0.2502], ["Co", "1b", 0.5, 0, 0], ["Co", "2t", 0.5, 0.5, 0.2471], ["Ir", "1d", 0.5, 0, 0.5], ["Ir", "1e", 0, 0.5, 0], ["Ir", "1g", 0, 0.5, 0.5]], "relaxed_in": "r²SCAN", "starting_structure": "a calculated one from the Alexandria database"}, "values": {"sites": {"Ti": {"Vzz_1e21_V_per_m2": 1.21, "asymmetry": 0.83, "isotope": "49Ti", "quadrupole_coupling_size_MHz": 7.25, "highest_NQR_line_MHz": 1.44}, "Co1": {"Vzz_1e21_V_per_m2": -2.77, "asymmetry": 0.61, "isotope": "59Co", "quadrupole_coupling_size_MHz": 28.2, "highest_NQR_line_MHz": 5.8}, "Co2": {"Vzz_1e21_V_per_m2": 3.2, "asymmetry": 0.18, "isotope": "59Co", "quadrupole_coupling_size_MHz": 32.5, "highest_NQR_line_MHz": 6.94}, "Ir1": {"Vzz_1e21_V_per_m2": 11.0, "asymmetry": 0.79, "Vzz_axis": "along c", "isotope": "191Ir", "quadrupole_coupling_size_MHz": 217, "highest_NQR_line_MHz": 119}, "Ir2": {"Vzz_1e21_V_per_m2": -4.52, "asymmetry": 0.6, "Vzz_axis": "along a", "isotope": "191Ir", "quadrupole_coupling_size_MHz": 89.1, "highest_NQR_line_MHz": 47.2}, "Ir3": {"Vzz_1e21_V_per_m2": 14.6, "asymmetry": 0.47, "Vzz_axis": "along c", "isotope": "191Ir", "quadrupole_coupling_size_MHz": 289, "highest_NQR_line_MHz": 150}}}, "ground_state": {"method": "r²SCAN", "program": "dft", "energy_above_hull_meV_per_atom": 82, "magnetic_order": "antiferromagnetic"}, "notes_on_the_results": {"notes": ["By Löwdin's projections in the DFT code, Ir1's d orbitals hold 7.99 electrons, and dxy + dx²−y² − (dxz + dyz)/2 − dz² is −0.09, with z along the axis of Vzz; Ir2's d orbitals hold 8.05 electrons, and dxy + dx²−y² − (dxz + dyz)/2 − dz² is −0.01, with z along the axis of Vzz; Ir3's d orbitals hold 7.98 electrons, and dxy + dx²−y² − (dxz + dyz)/2 − dz² is −0.08, with z along the axis of Vzz. These counts move charge from anions to cations, so they compare only between sites with like neighbours, and to about 0.03 electron. A positive imbalance makes Vzz more positive, but uneven p orbitals, which aren't counted, often outweigh it.", "The gradient at Ir1, Ir2 and Ir3 is less sure than the known error says.", "At Ti, Co1 and Co2, a coarser mesh of k-points may change the gradient by up to a quarter, or by 0.04 × 10²¹ V/m² where it is small.", "Where the asymmetry is near 1, Vzz's sign and axis say little."]}, "run_times": {"this_property": ["r²SCAN single point with electric field gradients (16 atoms, 882 k-points, spin-polarised): 3.3 min on 16 vCPUs (Intel Xeon).", "r²SCAN single point with electric field gradients on a coarser k-mesh as a check (16 atoms, 450 k-points, spin-polarised): 1.9 min on 16 vCPUs (Intel Xeon).", "r²SCAN single point (16 atoms, 450 k-points, spin-polarised): 1.9 min on 16 vCPUs (AMD EPYC).", "Together these used 1.9 vCPU-hours."]}}